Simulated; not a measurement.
{"formula": "LaCoO3", "space_group": "R-3c", "property": "point defect", "of": {"defect": "interstitial H"}, "method": {"name": "HSE06 supercell at one k-point, with the atoms held where r²SCAN left them after a search in PBEsol, and corrected for its size", "program": "VASP 6.6.1, with our DFT code for the band gap and the permittivities, and pydefect 0.10.1 for the correction"}, "notes": ["Charges from +1 to −1 were calculated, in a supercell of 80 atoms whose images lie 10.7 Å apart. There, at one mean-value k-point, away from Γ, VASP relaxed ten defect structures with PBEsol, and then, with r²SCAN, the best at each charge that the defect held. A relaxation stops, often at its first step in the second functional, once it is predicted to gain under 4 meV more in the first or 8 meV in the second, and that gain is counted. One that runs out of steps may have up to 50 meV left. The size correction (after Kumagai and Oba) uses a static permittivity of 28 to 31 by axis.", "The remaining notes are on the crystal's structure and ground state.", "A real form can lie above another if it is made at high pressure or temperature. DFT can also misrank two forms, as r²SCAN puts rutile above anatase, and hcp Co above bcc."], "caution": "Some of these results are doubtful; see the notes after them.", "structure": {"cell": {"a": 5.423, "c": 12.972}, "sites": [["La", "6a", 0, 0, 0.25], ["Co", "6b", 0, 0, 0], ["O", "18e", 0.4448, 0, 0.25]], "relaxed_in": "r²SCAN", "starting_structure": "a calculated one from the Materials Project"}, "values": {"stable_charges": null, "transition_levels": null}, "ground_state": {"method": "r²SCAN", "program": "our DFT code", "energy_above_hull_meV_per_atom": 16, "magnetic_order": "none"}, "notes_on_the_results": {"notes": ["The perfect crystal gains by a distortion that a defect or a carrier set off in another calculation, so it is probably unstable at 0 K, and these numbers are for the undistorted form.", "VASP then ran HSE06 on two of the defect's structures and on the perfect cell, with the atoms held. Those are the states that were stable in r²SCAN or might become so, and the hybrid hasn't tested any other charge. The valence-band top is the perfect cell's highest level, moved by r²SCAN's step from its k-point to the true top, and the gap of 2.7 eV is HSE06's by our DFT code.", "Its levels in HSE06 aren't settled, since not every run finished soundly.", "Counting from the valence-band top, the study from r²SCAN's energies, in the same gap, has (+1/0) not settled. Not all of that study's levels are settled.", "These further numbers aren't settled. HSE06 has only a state at a charge of +1, and so no level.", "Only its likeliest places were calculated, so a lower one may have been missed. The host's Co may turn high-spin beside a defect, which wasn't sought, so lower states may have been missed.", "The remaining notes are on the crystal's structure and ground state.", "The crystal lies 16 meV per atom above another structure of this formula, one from our own calculations in space group Pnma.", "In r²SCAN, a gap as narrow as this crystal's is often half the real one, or less."], "on_the_method": {"known_error": "This sort of defect wasn't checked systematically, but donors' levels deeper than 0.1 eV were 0.3 eV from measured ones on average, and anion vacancies' 0.5 eV."}}, "run_times": {"this_property": ["Our DFT code, r²SCAN single point (10 atoms, 108 k-points): 6 s on 4 vCPUs (AMD EPYC).", "Our DFT code, HSE06 single point with band energies (10 atoms, 5×5×5 k-mesh, bands at 3 k-points): 55 s on 16 vCPUs (AMD EPYC).", "Our DFT code, r²SCAN single point with band energies (10 atoms, 243 k-points, bands at 4 k-points): 8 s on 4 vCPUs (AMD EPYC).", "Our DFT code, r²SCAN DFPT Γ-point phonons, permittivity and Born charges with their ground state (10 atoms, 7×7×7 k-mesh, further k-points of its own for the field's response): 68 s on 16 vCPUs (AMD EPYC).", "pydefect, finite-size charge corrections, 11 runs: 2 to 3 s each on 4 vCPUs (AMD EPYC), summing to 24 s.", "Its runs, timed or not, include those on the perfect crystal, and the semilocal search for the defect's structures."]}}